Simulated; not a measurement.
{"material": "amorphous SiO₂/largely crystalline HfO₂ with an oxide layer of 75% Be and 25% Mg", "family": "dipole layers between amorphous silica and largely crystalline hafnia", "design": {"dopant": "Be", "codopant": "Mg", "share": 25}, "added_cations_1e14_per_cm2": {"Be": 5.44, "Mg": 1.81}, "method": "Learned potentials made this structure. NEP89 quenched the two films, and PET-MAD relaxed them, and then, with every mass set to 25 u, melted the middle of the stack at 5000 K, held it at 3200 K for 4.5 ps, cooled it to 1400 K in 9 ps and then to 100 K, and relaxed it. r²SCAN at 500 eV (PAW, Γ point, dipole correction) then relaxed it for up to 12 steps, towards 0.12 eV/Å. Atoms tagged 0 stayed where the potentials put them, and those tagged 2 moved as one body. The undoped stacks' and crystalline oxides' values were calculated beforehand in the DFT code, with the same PAW files. A threshold shift is the vacuum step of a blank, which is the same stack with a layer of HfO₂, less this stack's.", "check_against_measurements": "This method missed its check: for six elements, differences between mean shifts were 0.32 V off, where 0.25 was allowed and predicting no change gives 0.44. That supports a large change's direction, and not its size. The other quantities are unchecked. No measured shift was compared for Be.", "limits": "There is no silicon channel, gate metal or fixed charge, and the layer was put at the interface by hand. The potentials have no explicit long-range electrostatics. PET-MAD's energies favour large dipoles more than r²SCAN's do, so it probably exaggerates differences between layers. The slab's free faces can set its gap. The melt's height is fixed by an assumed volume for each oxide, which the added thickness mostly repeats.", "note": "This is one small glass. Its step scatters from glass to glass by 0.6 to 1.2 V, depending on the layer, so only the mean of many is a prediction. A state's shares are as the DFT code divides it among the atoms, and another division would give other shares.", "zero_of_the_shifts": "The blank only adds HfO₂ to HfO₂, which should shift nothing, yet its vacuum step lies 0.26 ± 0.05 V from that of the stack with no layer, for an unknown cause. So the zero of these shifts is unsure by about that much, and those from the blank were mostly more negative than the measured ones.", "threshold_shift_of_all_cells_V": {"mean": 0.016, "standard_error": 0.08, "cells": 127, "mean_from_the_stack_with_no_layer": 0.277}, "r2SCAN": {"vacuum_step_hafnia_less_silica_eV": -1.329, "slab_gap_eV": 3.841, "highest_filled_state_shares": {"O": 0.94, "Si": 0.04, "Hf": 0.0, "Mg": 0.01, "Be": 0.0}, "lowest_empty_state_shares": {"O": 0.38, "Si": 0.0, "Hf": 0.59, "Mg": 0.0, "Be": 0.02}, "threshold_shift_V": -0.023, "largest_force_left_eV_per_angstrom": 0.064, "dopants": {"Be": {"effective_coordination_number": 3.27, "oxygen_bond_angstrom": 1.593, "share_of_its_oxygens_on_Si": 0.42, "share_of_its_oxygens_on_Hf": 0.63}, "Mg": {"effective_coordination_number": 3.54, "oxygen_bond_angstrom": 2.012, "share_of_its_oxygens_on_Si": 0.5, "share_of_its_oxygens_on_Hf": 0.62}}, "Si_O_Si_bridges": 40, "oxygens_on_one_Si": 16, "O_O_bonds": 0}, "structure_from_the_learned_potentials": {"cell_angstrom": [10.5, 10.5, 27.0], "elements": "O O O O Si O O Si O Si O Si O O O O O Si Si O O Si Si Si O Si O O O Si O O O Si Si O O O Si O Si O O Si O Si O O Si O O O O O Si O O O O O O Si O Si Si O O O Si O O Si O O Hf O O O O O Hf O Hf Hf O O O Hf Hf O Hf Hf O O Hf Hf O O O O O O O O O Hf O O Hf Hf O O O O O O O Hf O O O Hf Hf Hf O Hf Hf O O O Hf O O O Hf O O O Hf O Hf O Hf O O Mg Be Be Mg Be Be O O O O O Be O O Be", "tags": "1110101011001110101010100111111101010000011100000000000110011100111100011122121222121121222221111111221212212122121121211121112222122112211121221111111111111111", "positions_angstrom": [[0.665, 7.719, 11.882], [7.676, 8.168, 9.554], [9.009, 0.697, 14.834], [5.884, 2.443, 5.366], [2.914, 9.105, 14.59], [0.564, 1.267, 5.282], [8.765, 5.867, 9.247], [8.22, 1.629, 8.167], [8.612, 3.879, 11.329], [3.915, 5.461, 10.404], [4.979, 0.571, 7.132], [3.121, 4.092, 7.549], [5.921, 10.053, 12.238], [0.606, 9.53, 9.474], [8.199, 6.353, 11.823], [8.508, 2.124, 5.127], [2.16, 0.404, 11.286], [9.2, 8.319, 5.744], [1.488, 8.368, 8.833], [8.0, 7.351, 5.138], [5.564, 0.727, 9.846], [5.835, 0.018, 8.385], [0.347, 9.067, 12.743], [1.862, 1.843, 8.644], [3.276, 1.653, 5.498], [4.376, 7.878, 8.869], [10.29, 10.28, 11.802], [3.365, 4.914, 8.967], [0.137, 5.234, 11.099], [1.138, 6.528, 10.917], [2.628, 6.032, 11.257], [0.966, 6.946, 9.389], [7.012, 6.582, 7.415], [8.926, 5.345, 10.776], [3.934, 6.487, 6.036], [3.006, 8.556, 9.384], [9.583, 1.3, 7.363], [5.411, 6.386, 5.342], [4.66, 1.943, 6.316], [0.157, 7.94, 5.094], [6.974, 6.236, 5.814], [9.593, 8.679, 13.693], [3.105, 2.099, 9.644], [8.32, 1.76, 15.836], [1.915, 0.639, 7.552], [9.534, 1.0, 5.76], [1.792, 3.168, 7.681], [2.84, 7.321, 5.177], [8.152, 7.243, 8.375], [7.395, 0.229, 7.978], [2.162, 9.77, 5.291], [4.149, 7.168, 7.478], [7.429, 4.682, 5.495], [3.195, 5.057, 6.261], [1.643, 8.293, 5.674], [4.27, 1.744, 11.972], [4.875, 6.814, 10.041], [9.048, 9.944, 5.493], [7.467, 2.858, 7.408], [0.597, 6.678, 14.653], [4.724, 4.49, 11.362], [5.66, 0.947, 11.444], [4.41, 3.12, 7.406], [1.981, 0.748, 5.907], [2.81, 1.899, 11.248], [0.594, 1.583, 9.661], [5.458, 8.994, 8.619], [1.901, 3.071, 11.858], [7.337, 3.072, 5.8], [9.196, 7.953, 7.347], [1.437, 8.235, 7.271], [0.716, 0.216, 10.545], [3.838, 3.008, 18.195], [7.33, 3.406, 18.277], [2.228, 0.544, 21.478], [0.476, 6.943, 21.902], [6.222, 7.341, 12.998], [2.232, 9.791, 19.893], [5.771, 7.571, 16.367], [5.729, 9.798, 19.89], [9.228, 0.545, 21.476], [5.729, 7.271, 20.091], [0.812, 7.298, 16.593], [5.728, 0.548, 21.474], [5.6, 0.504, 17.108], [0.705, 0.694, 17.872], [5.728, 2.021, 20.084], [5.264, 3.591, 13.109], [7.48, 8.385, 20.374], [7.479, 4.502, 21.847], [5.728, 5.797, 21.478], [0.48, 3.13, 20.376], [3.98, 4.502, 21.85], [0.286, 3.377, 18.295], [5.701, 8.982, 13.967], [9.522, 10.053, 17.842], [3.854, 7.764, 14.408], [9.817, 6.106, 17.059], [9.571, 8.689, 16.251], [2.094, 8.929, 16.02], [0.479, 4.5, 21.847], [9.229, 7.266, 20.081], [0.674, 8.554, 18.238], [7.482, 6.945, 21.9], [7.672, 8.67, 18.132], [7.48, 3.135, 20.373], [2.229, 7.263, 20.087], [7.432, 5.778, 17.659], [3.978, 8.383, 20.377], [9.052, 4.315, 17.738], [7.479, 9.753, 21.848], [0.477, 9.75, 21.844], [8.442, 1.042, 17.305], [2.229, 2.014, 20.086], [5.285, 4.599, 16.751], [3.911, 8.683, 18.241], [3.977, 6.943, 21.906], [4.396, 6.1, 15.758], [9.23, 2.017, 20.086], [4.449, 2.644, 14.636], [2.489, 6.107, 16.36], [1.76, 4.884, 14.6], [3.978, 3.134, 20.375], [2.328, 9.948, 17.781], [6.83, 4.669, 13.594], [1.989, 2.56, 17.579], [2.228, 5.794, 21.479], [5.728, 4.549, 19.892], [3.978, 1.694, 21.902], [3.98, 9.752, 21.851], [5.042, 2.355, 16.456], [7.478, 1.695, 21.899], [9.226, 9.794, 19.89], [4.115, 10.164, 14.549], [5.749, 9.278, 17.744], [9.23, 4.543, 19.889], [0.479, 1.692, 21.905], [6.818, 2.197, 15.488], [7.911, 7.29, 16.447], [0.205, 4.237, 13.497], [9.228, 5.796, 21.473], [3.746, 5.053, 14.135], [0.48, 8.38, 20.373], [2.231, 4.542, 19.894], [8.297, 1.902, 9.716], [6.77, 7.621, 11.106], [6.314, 4.672, 18.06], [7.297, 6.191, 13.222], [8.763, 4.298, 14.167], [7.86, 2.628, 10.936], [9.697, 7.175, 14.162], [7.333, 9.082, 15.111], [3.072, 1.002, 16.859], [6.647, 2.183, 11.894], [9.053, 3.287, 15.899], [1.706, 9.385, 13.548], [0.641, 3.926, 12.064], [1.774, 3.485, 15.892], [8.414, 6.4, 14.579], [8.803, 9.659, 14.801]]}, "structure_after_r2SCAN": {"cell_angstrom": [10.5, 10.5, 27.0], "elements": "O O O O Si O O Si O Si O Si O O O O O Si Si O O Si Si Si O Si O O O Si O O O Si Si O O O Si O Si O O Si O Si O O Si O O O O O Si O O O O O O Si O Si Si O O O Si O O Si O O Hf O O O O O Hf O Hf Hf O O O Hf Hf O Hf Hf O O Hf Hf O O O O O O O O O Hf O O Hf Hf O O O O O O O Hf O O O Hf Hf Hf O Hf Hf O O O Hf O O O Hf O O O Hf O Hf O Hf O O Mg Be Be Mg Be Be O O O O O Be O O Be", "tags": "1110101011001110101010100111111101010000011100000000000110011100111100011122121222121121222221111111221212212122121121211121112222122112211121221111111111111111", "positions_angstrom": [[0.573, 7.658, 11.756], [7.697, 8.175, 9.552], [9.044, 0.618, 14.74], [5.884, 2.443, 5.366], [2.86, 9.043, 14.4], [0.564, 1.267, 5.282], [8.756, 5.853, 9.208], [8.22, 1.629, 8.167], [8.56, 3.871, 11.307], [3.904, 5.443, 10.386], [4.979, 0.571, 7.132], [3.121, 4.092, 7.549], [5.926, 9.981, 12.152], [0.597, 9.509, 9.445], [8.207, 6.343, 11.776], [8.508, 2.124, 5.127], [2.125, 0.392, 11.252], [9.2, 8.319, 5.744], [1.496, 8.351, 8.825], [8.0, 7.351, 5.138], [5.552, 0.753, 9.817], [5.835, 0.018, 8.385], [0.267, 9.01, 12.61], [1.862, 1.843, 8.644], [3.276, 1.653, 5.498], [4.373, 7.872, 8.871], [10.228, 10.267, 11.721], [3.342, 4.92, 8.954], [0.128, 5.161, 10.989], [1.121, 6.466, 10.838], [2.601, 5.989, 11.245], [0.995, 6.897, 9.313], [7.012, 6.582, 7.415], [8.911, 5.323, 10.73], [3.934, 6.487, 6.036], [3.004, 8.55, 9.395], [9.583, 1.3, 7.363], [5.411, 6.386, 5.342], [4.66, 1.943, 6.316], [0.157, 7.94, 5.094], [6.974, 6.236, 5.814], [9.517, 8.604, 13.544], [3.102, 2.086, 9.642], [8.283, 1.708, 15.664], [1.915, 0.639, 7.552], [9.534, 1.0, 5.76], [1.792, 3.168, 7.681], [2.84, 7.321, 5.177], [8.152, 7.243, 8.375], [7.395, 0.229, 7.978], [2.162, 9.77, 5.291], [4.149, 7.168, 7.478], [7.429, 4.682, 5.495], [3.195, 5.057, 6.261], [1.643, 8.293, 5.674], [4.268, 1.678, 11.952], [4.858, 6.798, 10.037], [9.048, 9.944, 5.493], [7.467, 2.858, 7.408], [0.547, 6.607, 14.465], [4.714, 4.423, 11.286], [5.662, 0.903, 11.416], [4.41, 3.12, 7.406], [1.981, 0.748, 5.907], [2.809, 1.867, 11.239], [0.578, 1.591, 9.64], [5.455, 8.995, 8.644], [1.92, 3.056, 11.858], [7.337, 3.072, 5.8], [9.196, 7.953, 7.347], [1.437, 8.235, 7.271], [0.686, 0.211, 10.5], [3.785, 2.995, 17.984], [7.257, 3.376, 18.041], [2.178, 0.53, 21.251], [0.426, 6.928, 21.675], [6.193, 7.286, 12.941], [2.182, 9.776, 19.666], [5.718, 7.55, 16.119], [5.679, 9.784, 19.663], [9.177, 0.531, 21.249], [5.679, 7.257, 19.864], [0.781, 7.231, 16.398], [5.678, 0.534, 21.247], [5.585, 0.477, 16.935], [0.653, 0.661, 17.638], [5.678, 2.007, 19.857], [5.226, 3.538, 13.049], [7.43, 8.37, 20.147], [7.429, 4.488, 21.62], [5.678, 5.783, 21.252], [0.43, 3.116, 20.149], [3.93, 4.487, 21.623], [0.238, 3.35, 18.073], [5.665, 8.918, 13.896], [9.468, 10.035, 17.618], [3.78, 7.7, 14.214], [9.765, 6.071, 16.873], [9.544, 8.64, 16.055], [2.038, 8.869, 15.823], [0.428, 4.486, 21.62], [9.179, 7.252, 19.854], [0.622, 8.52, 18.025], [7.432, 6.93, 21.674], [7.63, 8.644, 17.931], [7.429, 3.12, 20.146], [2.178, 7.249, 19.86], [7.377, 5.764, 17.497], [3.927, 8.368, 20.15], [9.003, 4.285, 17.529], [7.429, 9.738, 21.622], [0.427, 9.736, 21.617], [8.367, 1.038, 17.16], [2.179, 1.999, 19.859], [5.259, 4.582, 16.57], [3.866, 8.662, 18.016], [3.926, 6.929, 21.679], [4.355, 6.05, 15.561], [9.18, 2.002, 19.859], [4.357, 2.603, 14.557], [2.444, 6.038, 16.15], [1.736, 4.815, 14.384], [3.928, 3.12, 20.148], [2.272, 9.905, 17.564], [6.773, 4.645, 13.502], [1.937, 2.512, 17.364], [2.178, 5.78, 21.252], [5.678, 4.535, 19.665], [3.928, 1.679, 21.675], [3.93, 9.738, 21.624], [5.042, 2.332, 16.327], [7.427, 1.681, 21.672], [9.176, 9.78, 19.664], [4.057, 10.106, 14.385], [5.709, 9.244, 17.527], [9.179, 4.529, 19.662], [0.428, 1.677, 21.678], [6.791, 2.127, 15.238], [7.88, 7.248, 16.277], [0.123, 4.175, 13.358], [9.178, 5.782, 21.246], [3.743, 4.989, 13.954], [0.429, 8.366, 20.146], [2.181, 4.528, 19.667], [8.322, 1.887, 9.715], [6.77, 7.655, 11.09], [6.268, 4.663, 17.869], [7.269, 6.145, 13.147], [8.704, 4.212, 13.972], [7.842, 2.6, 10.921], [9.648, 7.083, 13.959], [7.309, 9.071, 15.011], [3.049, 0.961, 16.684], [6.654, 2.126, 11.87], [9.005, 3.235, 15.716], [1.643, 9.325, 13.379], [0.605, 3.861, 11.952], [1.699, 3.438, 15.678], [8.378, 6.337, 14.442], [8.8, 9.58, 14.692]]}, "run_times": ["melt and quench of 2 cells with the learned potential PET-MAD, 64 runs (160 atoms): 1,995 to 9,053 s each on 4 vCPUs (AMD EPYC, Intel Xeon).", "r²SCAN relaxation, 128 runs (160 atoms): 138 to 1,126 s each on 16 vCPUs (AMD EPYC, Intel Xeon).", "HSE06 single point, 4 runs (160 atoms): 583 to 738 s each on 16 vCPUs (Intel Xeon)."]}